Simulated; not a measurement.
{"material": "amorphous SiO₂/largely crystalline HfO₂ with an oxide layer of 75% Ba and 25% La", "family": "dipole layers between amorphous silica and largely crystalline hafnia", "design": {"dopant": "Ba", "codopant": "La", "share": 25}, "added_cations_1e14_per_cm2": {"Ba": 5.44, "La": 1.81}, "method": "Learned potentials made this structure. NEP89 quenched the two films, and PET-MAD relaxed them, and then, with every mass set to 25 u, melted the middle of the stack at 5000 K, held it at 3200 K for 4.5 ps, cooled it to 1400 K in 9 ps and then to 100 K, and relaxed it. r²SCAN at 500 eV (PAW, Γ point, dipole correction) then relaxed it for up to 12 steps, towards 0.12 eV/Å. Atoms tagged 0 stayed where the potentials put them, and those tagged 2 moved as one body. The undoped stacks' and crystalline oxides' values were calculated beforehand in the DFT code, with the same PAW files. A threshold shift is the vacuum step of a blank, which is the same stack with a layer of HfO₂, less this stack's.", "check_against_measurements": "This method missed its check: for six elements, differences between mean shifts were 0.32 V off, where 0.25 was allowed and predicting no change gives 0.44. That supports a large change's direction, and not its size. The other quantities are unchecked. No measured shift was compared for Ba.", "limits": "There is no silicon channel, gate metal or fixed charge, and the layer was put at the interface by hand. The potentials have no explicit long-range electrostatics. PET-MAD's energies favour large dipoles more than r²SCAN's do, so it probably exaggerates differences between layers. The slab's free faces can set its gap. The melt's height is fixed by an assumed volume for each oxide, which the added thickness mostly repeats.", "note": "This is one small glass. Its step scatters from glass to glass by 0.6 to 1.2 V, depending on the layer, so only the mean of many is a prediction. A state's shares are as the DFT code divides it among the atoms, and another division would give other shares.", "zero_of_the_shifts": "The blank only adds HfO₂ to HfO₂, which should shift nothing, yet its vacuum step lies 0.26 ± 0.05 V from that of the stack with no layer, for an unknown cause. So the zero of these shifts is unsure by about that much, and those from the blank were mostly more negative than the measured ones.", "threshold_shift_of_all_cells_V": {"mean": -1.266, "standard_error": 0.076, "cells": 128, "mean_from_the_stack_with_no_layer": -1.001}, "r2SCAN": {"vacuum_step_hafnia_less_silica_eV": -0.765, "slab_gap_eV": 4.286, "highest_filled_state_shares": {"O": 0.95, "Si": 0.04, "Hf": 0.0, "Ba": 0.01, "La": 0.0}, "lowest_empty_state_shares": {"O": 0.55, "Si": 0.05, "Hf": 0.05, "Ba": 0.27, "La": 0.08}, "threshold_shift_V": -0.931, "largest_force_left_eV_per_angstrom": 0.081, "dopants": {"Ba": {"effective_coordination_number": 4.86, "oxygen_bond_angstrom": 2.672, "share_of_its_oxygens_on_Si": 0.42, "share_of_its_oxygens_on_Hf": 0.58}, "La": {"effective_coordination_number": 4.7, "oxygen_bond_angstrom": 2.388, "share_of_its_oxygens_on_Si": 0.2, "share_of_its_oxygens_on_Hf": 0.8}}, "Si_O_Si_bridges": 43, "oxygens_on_one_Si": 10, "O_O_bonds": 0}, "structure_from_the_learned_potentials": {"cell_angstrom": [10.5, 10.5, 30.0], "elements": "O O O O O Si Si O O O O O O O Si O O Si O O O Si Si Si Si O O Si O O O Si O Si O O O O O O O Si O O O Si O Si O O Si Si O O Si O Si O O Si Si O O O Si O Si O O Si O Si O O O O Hf Hf O Hf Hf O O O O O O O O Hf O O Hf Hf O Hf O Hf Hf O O O Hf O Hf Hf O Hf O Hf O O O O Hf O Hf Hf O Hf O Hf O Hf O O O O O O O O O O O O O O O Hf Hf Hf O O Ba O O Ba Ba O O La Ba O O O O La O Ba Ba", "tags": "00010000110000011110000101110100111110010010011010111110110100111001111021121221221111122221212221111121122211212212122211121112221211222121211211111111111111111", "positions_angstrom": [[8.595, 2.858, 5.398], [7.49, 2.323, 7.709], [4.572, 2.184, 7.993], [6.463, 8.42, 13.383], [8.938, 7.068, 8.65], [7.246, 3.088, 6.3], [4.482, 1.883, 6.404], [7.182, 4.684, 6.582], [7.143, 2.707, 12.246], [3.608, 0.93, 9.894], [0.291, 10.341, 8.063], [3.583, 8.041, 5.947], [9.866, 8.601, 6.357], [5.073, 6.066, 6.511], [10.054, 2.414, 6.001], [0.713, 4.627, 11.949], [0.93, 5.93, 9.54], [4.923, 1.83, 9.472], [6.242, 0.88, 9.633], [5.875, 2.416, 5.72], [7.478, 7.368, 6.548], [3.532, 6.531, 6.551], [8.811, 2.454, 8.631], [2.389, 8.449, 12.231], [6.568, 6.095, 7.085], [8.27, 3.439, 9.823], [2.422, 9.229, 10.78], [6.48, 6.444, 10.351], [2.935, 6.519, 8.071], [3.179, 4.813, 10.215], [10.207, 0.818, 5.663], [3.209, 9.513, 6.534], [5.26, 6.864, 11.348], [0.394, 2.725, 15.362], [1.583, 9.667, 16.448], [5.187, 2.501, 14.15], [9.135, 1.158, 9.569], [2.65, 5.409, 5.737], [6.499, 6.269, 8.706], [5.45, 3.147, 10.288], [4.184, 0.282, 6.159], [2.167, 3.931, 6.278], [9.845, 6.734, 11.303], [8.343, 9.506, 8.176], [10.048, 2.59, 7.611], [9.095, 7.634, 10.185], [5.284, 0.794, 12.075], [9.527, 10.202, 9.073], [6.981, 5.084, 11.137], [0.786, 3.398, 5.575], [5.186, 7.412, 12.91], [6.14, 1.697, 13.163], [9.8, 9.102, 10.233], [4.965, 9.288, 10.246], [0.811, 5.99, 11.147], [2.064, 4.099, 7.912], [3.48, 9.786, 9.692], [1.434, 9.118, 13.326], [1.741, 9.798, 5.939], [6.968, 3.501, 10.809], [8.673, 8.107, 7.381], [3.147, 9.31, 8.137], [1.933, 6.917, 11.908], [5.105, 6.207, 13.965], [7.576, 9.643, 13.118], [3.262, 2.797, 5.873], [2.335, 5.307, 8.983], [7.564, 7.591, 10.686], [7.405, 9.984, 11.53], [5.987, 10.384, 10.88], [9.308, 6.03, 15.767], [0.245, 10.005, 6.473], [3.913, 2.724, 24.535], [4.984, 2.713, 20.88], [4.932, 4.49, 18.849], [1.472, 2.724, 24.595], [9.153, 0.769, 20.458], [2.621, 4.473, 24.17], [9.121, 7.973, 22.581], [1.394, 9.704, 18.51], [0.033, 6.222, 23.071], [9.162, 9.728, 24.531], [5.086, 6.142, 20.926], [2.42, 4.087, 18.572], [2.641, 6.294, 20.197], [5.03, 9.81, 20.902], [3.876, 8.389, 12.917], [9.161, 2.728, 24.534], [6.72, 2.725, 24.588], [2.62, 0.973, 24.169], [6.401, 0.976, 22.77], [0.036, 8.203, 18.77], [7.867, 4.475, 24.162], [3.493, 4.483, 20.355], [1.472, 9.722, 24.594], [0.034, 2.725, 23.065], [9.124, 0.981, 22.577], [1.059, 2.691, 18.959], [3.519, 0.98, 20.451], [8.138, 6.515, 19.869], [2.486, 9.719, 20.44], [1.42, 3.803, 14.795], [2.62, 7.972, 24.171], [10.217, 4.432, 18.816], [0.307, 9.823, 14.844], [5.282, 6.226, 23.061], [6.397, 4.476, 22.771], [7.868, 7.974, 24.163], [6.569, 10.015, 17.25], [6.062, 2.734, 19.078], [3.873, 0.976, 22.583], [8.012, 9.435, 20.126], [6.721, 6.226, 24.587], [3.914, 9.728, 24.541], [9.469, 7.982, 20.413], [3.872, 7.979, 22.584], [3.702, 8.001, 20.282], [7.87, 0.976, 24.161], [1.149, 0.974, 22.779], [0.036, 9.723, 23.064], [10.387, 6.227, 21.001], [9.192, 4.669, 20.479], [10.238, 0.783, 18.804], [5.283, 2.725, 23.062], [6.569, 2.803, 17.125], [9.009, 9.242, 13.655], [10.05, 2.7, 20.78], [1.147, 4.476, 22.784], [1.474, 6.223, 24.602], [3.916, 6.226, 24.538], [10.377, 9.749, 21.012], [6.721, 9.726, 24.589], [7.441, 4.131, 19.632], [2.925, 8.365, 18.396], [9.118, 4.481, 22.578], [3.87, 4.479, 22.581], [9.162, 6.224, 24.542], [5.518, 7.96, 19.074], [1.149, 7.969, 22.782], [6.28, 9.87, 19.225], [5.282, 9.726, 23.065], [6.285, 6.058, 19.238], [7.515, 1.291, 19.361], [6.398, 7.976, 22.772], [7.568, 7.894, 15.896], [2.359, 2.685, 20.675], [6.68, 5.881, 17.273], [4.889, 4.484, 15.949], [4.036, 0.331, 16.422], [9.35, 9.73, 16.224], [4.911, 0.97, 18.882], [8.42, 1.05, 16.879], [9.19, 4.873, 13.34], [0.41, 2.593, 16.998], [2.354, 1.073, 18.595], [0.576, 1.231, 14.689], [7.062, 0.53, 13.924], [8.63, 4.46, 17.024], [9.25, 3.008, 15.19], [3.177, 4.142, 12.527], [1.404, 6.252, 17.718]]}, "structure_after_r2SCAN": {"cell_angstrom": [10.5, 10.5, 30.0], "elements": "O O O O O Si Si O O O O O O O Si O O Si O O O Si Si Si Si O O Si O O O Si O Si O O O O O O O Si O O O Si O Si O O Si Si O O Si O Si O O Si Si O O O Si O Si O O Si O Si O O O O Hf Hf O Hf Hf O O O O O O O O Hf O O Hf Hf O Hf O Hf Hf O O O Hf O Hf Hf O Hf O Hf O O O O Hf O Hf Hf O Hf O Hf O Hf O O O O O O O O O O O O O O O Hf Hf Hf O O Ba O O Ba Ba O O La Ba O O O O La O Ba Ba", "tags": "00010000110000011110000101110100111110010010011010111110110100111001111021121221221111122221212221111121122211212212122211121112221211222121211211111111111111111", "positions_angstrom": [[8.595, 2.858, 5.398], [7.49, 2.323, 7.709], [4.572, 2.184, 7.993], [6.384, 8.464, 13.196], [8.938, 7.068, 8.65], [7.246, 3.088, 6.3], [4.482, 1.883, 6.404], [7.182, 4.684, 6.582], [7.116, 2.655, 12.188], [3.608, 0.894, 9.901], [0.291, 10.341, 8.063], [3.583, 8.041, 5.947], [9.866, 8.601, 6.357], [5.073, 6.066, 6.511], [10.054, 2.414, 6.001], [0.579, 4.528, 11.868], [0.921, 5.919, 9.505], [4.934, 1.782, 9.447], [6.243, 0.826, 9.512], [5.875, 2.416, 5.72], [7.478, 7.368, 6.548], [3.532, 6.531, 6.551], [8.811, 2.454, 8.631], [2.382, 8.338, 12.188], [6.568, 6.095, 7.085], [8.257, 3.442, 9.81], [2.464, 9.148, 10.754], [6.476, 6.426, 10.337], [2.935, 6.519, 8.071], [3.082, 4.732, 10.246], [10.207, 0.818, 5.663], [3.209, 9.513, 6.534], [5.222, 6.863, 11.257], [0.23, 2.587, 15.054], [1.345, 9.524, 16.219], [5.069, 2.318, 13.981], [9.14, 1.16, 9.568], [2.65, 5.409, 5.737], [6.499, 6.269, 8.706], [5.435, 3.098, 10.257], [4.184, 0.282, 6.159], [2.167, 3.931, 6.278], [9.895, 6.725, 11.27], [8.343, 9.506, 8.176], [10.048, 2.59, 7.611], [9.121, 7.621, 10.185], [5.311, 0.684, 11.954], [9.527, 10.202, 9.073], [6.937, 5.053, 11.113], [0.786, 3.398, 5.575], [5.181, 7.354, 12.831], [6.136, 1.604, 13.054], [9.817, 9.095, 10.216], [5.003, 9.226, 10.134], [0.828, 5.906, 11.12], [2.064, 4.099, 7.912], [3.5, 9.735, 9.679], [1.408, 9.058, 13.216], [1.741, 9.798, 5.939], [6.939, 3.475, 10.782], [8.673, 8.107, 7.381], [3.147, 9.31, 8.137], [1.931, 6.818, 11.889], [5.321, 6.206, 13.922], [7.573, 9.572, 12.944], [3.262, 2.797, 5.873], [2.335, 5.307, 8.983], [7.595, 7.528, 10.712], [7.469, 9.967, 11.364], [6.033, 10.315, 10.752], [9.23, 5.977, 15.596], [0.245, 10.005, 6.473], [3.619, 2.556, 24.175], [4.707, 2.542, 20.522], [4.661, 4.312, 18.48], [1.178, 2.555, 24.236], [8.88, 0.598, 20.106], [2.327, 4.304, 23.81], [8.827, 7.804, 22.221], [1.12, 9.554, 18.285], [-0.261, 6.054, 22.711], [8.868, 9.559, 24.172], [4.813, 5.97, 20.564], [2.143, 3.928, 18.224], [2.38, 6.14, 19.842], [4.769, 9.649, 20.546], [3.835, 8.269, 12.928], [8.867, 2.559, 24.174], [6.426, 2.556, 24.228], [2.326, 0.804, 23.809], [6.107, 0.807, 22.41], [-0.215, 8.021, 18.438], [7.573, 4.306, 23.803], [3.22, 4.325, 19.992], [1.178, 9.553, 24.234], [-0.26, 2.556, 22.705], [8.83, 0.812, 22.218], [0.785, 2.542, 18.64], [3.259, 0.837, 20.101], [7.889, 6.341, 19.471], [2.231, 9.556, 20.125], [1.517, 3.426, 14.592], [2.326, 7.803, 23.811], [9.958, 4.271, 18.484], [0.116, 9.668, 14.639], [4.988, 6.057, 22.701], [6.103, 4.307, 22.412], [7.574, 7.805, 23.803], [6.308, 9.861, 16.911], [5.801, 2.568, 18.716], [3.579, 0.807, 22.224], [7.755, 9.265, 19.756], [6.427, 6.057, 24.227], [3.62, 9.559, 24.181], [9.195, 7.804, 20.06], [3.578, 7.81, 22.224], [3.462, 7.829, 19.924], [7.576, 0.807, 23.801], [0.855, 0.805, 22.42], [-0.258, 9.554, 22.705], [10.105, 6.058, 20.653], [8.916, 4.505, 20.133], [9.983, 0.629, 18.472], [4.989, 2.556, 22.702], [6.375, 2.653, 16.795], [8.971, 9.014, 13.402], [9.777, 2.534, 20.434], [0.853, 4.307, 22.424], [1.18, 6.054, 24.242], [3.622, 6.057, 24.178], [10.113, 9.579, 20.642], [6.427, 9.557, 24.229], [7.162, 3.964, 19.31], [2.692, 8.234, 18.068], [8.824, 4.312, 22.219], [3.576, 4.31, 22.221], [8.868, 6.056, 24.183], [5.289, 7.788, 18.72], [0.855, 7.8, 22.422], [6.018, 9.715, 18.885], [4.988, 9.557, 22.706], [6.027, 5.869, 18.889], [7.24, 1.12, 19.025], [6.104, 7.807, 22.412], [7.304, 7.734, 15.705], [2.082, 2.535, 20.342], [6.45, 5.676, 16.942], [4.589, 4.326, 15.628], [3.744, 0.101, 16.13], [9.11, 9.57, 15.958], [4.645, 0.812, 18.524], [8.161, 0.894, 16.532], [8.947, 5.056, 13.16], [0.082, 2.444, 16.679], [2.089, 0.922, 18.282], [0.271, 1.075, 14.392], [7.133, 0.473, 13.779], [8.415, 4.314, 16.698], [9.178, 3.084, 14.74], [2.653, 3.132, 12.15], [1.147, 6.127, 17.335]]}, "run_times": ["melt and quench of 2 cells with the learned potential PET-MAD, 64 runs (161 atoms): 2,527 to 5,559 s each on 4 vCPUs (AMD EPYC, Intel Xeon).", "r²SCAN relaxation, 128 runs (161 atoms): 138 to 1,475 s each on 16 vCPUs (AMD EPYC, Intel Xeon).", "HSE06 single point, 4 runs (161 atoms): 414 to 770 s each on 16 vCPUs (AMD EPYC, Intel Xeon)."]}